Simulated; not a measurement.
{"formula": "PrCrTeO6", "space_group": "P-31c", "property": "lattice thermal conductivity", "of": {"temperature_K": 600}, "method": {"name": "the phonons' Boltzmann equation with three-phonon, four-phonon and isotope scattering but none by spins, and wave-like tunnelling between branches, on forces from r²SCAN+U", "program": "Our DFT code, phono3py 4.13 and FourPhonon 1.3, with our own scripts for the force constants", "known_error": "In our test of r²SCAN near 300 K on 44 crystals that are bonded in three dimensions, it lay typically 13% above single crystals' measured values and 50% above polycrystals', and one in ten was off by a factor of 2. None of those was a metal or a magnet, or held hydrogen."}, "notes": ["The crystal is taken as perfectly ordered, and any mixing of its elements on one kind of site, as in a solid solution, would usually lower the conductivity, and greatly if their masses differ widely.", "The conductivity is a mean over directions, for the perfect lattice as it is at 0 K, whether or not that survives to this temperature.", "The force constants were fitted to the forces in 40 randomly displaced supercells, with Born charges found by perturbation theory in our DFT code with PBEsol+U, on the crystal as relaxed in that, with a U of 2.8 eV on Cr.", "The strongest bonds set the cubic forces' share, which says little of a loosely held atom.", "The carriers' medians are weighted by the heat that each mode carries, and that of the free path needn't be the product of the other two. These medians follow whichever modes still carry the heat, so more scattering can raise them.", "Branches are counted from the lowest at each wavevector.", "The phonons' mesh has 405 wavevectors, and a listed mode's share of the heat is that of all its equivalent wavevectors together. The modes nearest Γ also stand for the longer waves that the mesh misses, so their shares, and those of the lowest frequencies, depend on the mesh.", "Tunnelling between branches is in the conductivity, and is left out of the shares of the heat and of the medians.", "The 4f levels of Pr, which scatter phonons and hold heat in a real crystal, are left out.", "The heat capacity and the diffusivity too are the vibrations' alone.", "Wavevectors q are in the reciprocal axes of the conventional cell.", "Our tests of these vibrations against measurement had no crystal with a partly filled 4f shell in the core.", "The values leave out spin–orbit coupling.", "The remaining notes are on the crystal's structure and ground state.", "Pr is calculated as trivalent, with its 4f electrons held in the core, so their moment and levels are left out. Its PAW file is pslibrary's, regenerated with an added f projector that was set by agreement with VASP.", "Pr's filled 4f level can really lie above the anions' bands, and narrow the gap greatly.", "In our tests on oxides, the gap in r²SCAN with a U missed measured ones by 0.5 eV on average, and was about as often too wide as too narrow.", "The ground state's values with spin–orbit coupling are our DFT code's without it, plus the changes that VASP finds in r²SCAN+U, since our DFT code can't add it with our PAW files that hold 4f electrons in the core.", "r²SCAN+U can choose the wrong magnetic order, or give one to a crystal that really has none."], "caution": "Some of these results are doubtful; see the notes after them.", "structure": {"cell": {"a": 5.167, "c": 10.298}, "sites": [["Pr", "2b", 0, 0, 0], ["Cr", "2c", "1/3", "2/3", 0.25], ["Te", "2d", "2/3", "1/3", 0.25], ["O", "12i", 0.0089, 0.3747, 0.6452]], "relaxed_in": "r²SCAN+U (U = 1 eV on Cr)", "starting_structure": "a calculated one from the Materials Project"}, "values": {"conductivity_W_per_m_K": 4.0, "conductivity_by_axis_W_per_m_K": {"a": 4.2, "b": 4.2, "c": 3.4}, "isotopically_pure_conductivity_W_per_m_K": 4.0, "conductivity_in_100_nm_grains_W_per_m_K": 3.3, "conductivity_by_axis_within_one_100_nm_grain_W_per_m_K": {"a": 3.6, "b": 3.6, "c": 2.8}, "frequency_below_which_heat_is_carried_in_100_nm_grains_cm-1": {"50%": 83, "90%": 329}, "percent_of_heat_by_the_lowest_three_branches_in_100_nm_grains": 50, "lattice_thermal_diffusivity_mm2_per_s": 1.4, "isochoric_heat_capacity_MJ_per_m3_K": 2.87, "heat_carriers": {"median_free_path_nm": 9.8, "median_speed_km_per_s": 2.7, "median_lifetime_ps": 4.0, "percent_of_heat_capacity_that_carries_half_the_heat": 1.8}, "frequency_below_which_heat_is_carried_cm-1": {"50%": 75, "90%": 318}, "percent_of_heat_by_frequency_cm-1": {"0 to 50": 21, "50 to 100": 48, "100 to 150": 10, "150 to 200": 6, "200 to 250": 3, "250 to 300": 2, "300 to 350": 7, "350 to 400": 2, "over 400": 4}, "percent_of_heat_by_branch": {"1": 16, "2": 17, "3": 24, "4": 6, "5": 7, "6": 3, "7 to 54": 26}, "modes_that_carry_the_most_heat": [{"branch": 3, "at": "q = (1/9, 0, 0)", "equivalent_wavevectors": 6, "frequency_cm-1": 56, "speed_km_per_s": 6.4, "lifetime_ps": 14, "percent_of_heat": 8.5}, {"branch": 3, "at": "q = (1/9, 0, 1/5)", "equivalent_wavevectors": 12, "frequency_cm-1": 67, "speed_km_per_s": 6.1, "lifetime_ps": 5.8, "percent_of_heat": 5.0}, {"branch": 1, "at": "q = (1/9, 0, 1/5)", "equivalent_wavevectors": 12, "frequency_cm-1": 34, "speed_km_per_s": 3.2, "lifetime_ps": 20, "percent_of_heat": 4.6}, {"branch": 3, "at": "q = (0, 0, 1/5)", "equivalent_wavevectors": 2, "frequency_cm-1": 37, "speed_km_per_s": 5.6, "lifetime_ps": 28, "percent_of_heat": 3.3}, {"branch": 2, "at": "q = (1/9, 0, 1/5)", "equivalent_wavevectors": 12, "frequency_cm-1": 35, "speed_km_per_s": 3.8, "lifetime_ps": 9.3, "percent_of_heat": 3.0}, {"branch": 5, "at": "q = (1/9, 0, 2/5)", "equivalent_wavevectors": 12, "frequency_cm-1": 88, "speed_km_per_s": 4.9, "lifetime_ps": 4.5, "percent_of_heat": 2.0}, {"branch": 2, "at": "q = (1/9, 0, 0)", "equivalent_wavevectors": 6, "frequency_cm-1": 34, "speed_km_per_s": 4.0, "lifetime_ps": 8.0, "percent_of_heat": 1.8}, {"branch": 2, "at": "q = (1/9, 0, 2/5)", "equivalent_wavevectors": 12, "frequency_cm-1": 55, "speed_km_per_s": 3.8, "lifetime_ps": 5.8, "percent_of_heat": 1.4}], "heat_capacity_weighted_anharmonic_linewidth_percent_of_frequency": 2.2, "cubic_forces_at_classical_thermal_displacements_percent_of_harmonic": 19, "four_phonon_percent_of_heat_carrying_phonons_scattering": 8, "tunnelling_percent_of_conductivity": 12}, "ground_state": {"method": "r²SCAN+U", "program": "our DFT code", "energy_above_hull_meV_per_atom": 0, "magnetic_order_without_4f_moments": "antiferromagnetic"}, "notes_on_the_results": {"notes": ["The forces are those of the antiferromagnetic state that was calculated, at 0 K. Its spins then have less symmetry than the crystal, so the fit averages the force constants over their domains, and misses the harmonic forces by 0.9%. Heat that the spins carry is left out, and so is their scattering of phonons. That scattering would lower the lattice's part, above all where the spins are disordered. In our test at 300 K, MnF₂, MnO and MnTe, and NiO and Fe₂O₃ with a U, came out at 0.7 to 1.4 times their measured conductivities, but Cr₂O₃ at 3.4 times.", "The conductivity would be 8% higher without four-phonon scattering, and 1% higher in the relaxation-time approximation.", "Our own correction for the longest sound waves, which phono3py's mesh samples poorly, gives 10% of the conductivity.", "The grains' walls are taken to scatter every phonon. The conductivity in grains includes 0.47 W/(m K) of tunnelling, which was calculated again with the walls' scattering added to the modes' widths. The values by axis within one grain include tunnelling.", "Tunnelling isn't calculated again for the mean values without four-phonon scattering and with one isotope of each element, but is held at 0.46 W/(m K).", "By the fitted force constants, the lowest optical mode at Γ is 96 cm⁻¹, moving the atoms mostly perpendicular to c, with 47% of its kinetic energy on Te, 34% on O and 19% on Cr; and the lowest mode of the waves that double the cell, at M, is 34 cm⁻¹, moving the atoms mostly perpendicular to c, with 57% of its kinetic energy on Pr, 20% on Te and 17% on O. Under 40 cm⁻¹ the fit can be off by tens of cm⁻¹, and can hide a weak instability. A mode can be low because its atoms are heavy, so these shares needn't show which atom is held most loosely.", "A separate calculation of its harmonic spectrum, by frozen waves, found no imaginary mode at its own wavevectors."]}, "run_times": {"this_property": ["Drawing of randomly displaced supercells: 3 s on 4 vCPUs (AMD EPYC).", "Our DFT code, r²SCAN+U single point, 44 runs (spin-polarised): from 28 s (108 atoms, 3 k-points) to 2.7 min (180 atoms, 2 k-points) on 16 vCPUs (AMD EPYC), summing to 47 min.", "Our DFT code, PBEsol+U single point (36 atoms, 24 k-points, spin-polarised): 43 s on 4 vCPUs (AMD EPYC).", "Our DFT code, PBEsol+U single point (36 atoms, 90 k-points, spin-polarised): 45 s on 16 vCPUs (AMD EPYC).", "Our DFT code, PBEsol+U relaxation (36 atoms, 24 k-points, spin-polarised, 6 steps): 88 s on 16 vCPUs (AMD EPYC).", "Our DFT code, PBEsol+U single point with band energies, 3 runs (36 atoms, 90 k-points, spin-polarised): from 49 s (bands at 10 k-points) to 77 s (bands at 75 k-points) on 16 vCPUs (AMD EPYC), summing to 3.3 min.", "Our DFT code, PBEsol+U DFPT permittivity and Born charges with their ground state (36 atoms, 45 k-points, 96-point k-mesh for the field's response in a reduced basis, spin-polarised): 7.9 min on 32 vCPUs (AMD EPYC).", "phono3py and FourPhonon, phonon Boltzmann transport with three-phonon scattering and randomly sampled four-phonon processes, after a fit of force constants to given forces (18 atoms, 405 three-phonon q-points): 4.4 min on 16 vCPUs (AMD EPYC).", "Together these used 19 vCPU-hours."]}}